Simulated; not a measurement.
{"formula": "MnGeF6", "space_group": "Fm-3m", "property": "orbital make-up of the electronic states", "method": {"name": "r²SCAN+U (U = 1.7 eV on Mn), with Löwdin's projections of the states", "program": "our DFT code", "known_error": "In our tests on eleven compounds of Cr to Ni, VASP's U, which acts on other orbitals than our DFT code's, gave the d states 1 to 9 points more of the valence edge, in one made the lowest empty state another band's, and moved the d states' centre up by up to 0.4 eV and the anion's p down by up to 0.6 in the five where those were compared, while another choice of orbitals often changes a share by 10 to 60% of itself."}, "notes": ["Our DFT code projects the states on free atoms' orbitals, made orthogonal by Löwdin's method, and our own script averages over energy, so counts and shares are approximate.", "A shell's centre is the mean energy of the middle 80% of its filled states, over all its element's atoms, and its marks are the means around their 10% and 90% points. Its count includes its share of the bonds, so a formally empty shell has one too.", "What a shell has below the lowest energy that is counted, as in the 2s bands of N, O and F, is left out, so its count can be short.", "Energies are from the valence-band top, and states are counted down to −12 eV, or −17 for Ge 4s. A shell may have gaps between its marks, so its centre is a mean and needn't be a level. Weight in a distant band can pull a mark far out, and the centre too.", "The U lowers the filled states of the shell that it acts on and raises the empty ones, so these figures depend on its size.", "The shares of the highest filled and the lowest empty state are means over any states that are degenerate with them. Those within 0.3 eV can differ, since a flatter band nearby can outweigh that state.", "The remaining notes are on the crystal's structure and ground state.", "In our tests on five chlorides and bromides, the gap in r²SCAN with a U was up to 1.5 eV too narrow. We have tested no fluoride, whose gap may be several eV too narrow.", "r²SCAN+U can choose the wrong magnetic order, or give one to a crystal that really has none."], "caution": "Some of these results are doubtful; see the notes after them.", "values": {"filled_shells": {"Mn 3d": {"electrons_per_atom": 5.1, "centre_eV": -1.49, "lower_mark_eV": -4.8, "upper_mark_eV": -0.3}, "Ge 4s": {"electrons_per_atom": 0.5, "centre_eV": -9.38, "lower_mark_eV": -9.6, "upper_mark_eV": -7.9}, "Ge 4p": {"electrons_per_atom": 0.7, "centre_eV": -6.44, "lower_mark_eV": -7.0, "upper_mark_eV": -3.9}, "F 2p": {"electrons_per_atom": 5.6, "centre_eV": -4.22, "lower_mark_eV": -7.0, "upper_mark_eV": -2.8}}, "shares_within_0.3_eV_of_the_valence_band_top_percent": {"Mn 3d": 75, "F 2p": 21, "the rest": 3}, "shares_within_0.3_eV_of_the_conduction_band_bottom_percent": {"Ge 4s": 35, "F 2p": 9, "Ge 4p": 1, "the rest": 55}, "shares_of_the_highest_filled_state_percent": {"Mn 3d": 72, "F 2p": 26, "the rest": 2}, "shares_of_the_lowest_empty_state_percent": {"Ge 4s": 34, "F 2p": 8, "the rest": 58}}, "structure": {"cell": {"a": 7.803}, "sites": [["Mn", "4a", 0, 0, 0], ["Ge", "4b", 0.5, 0.5, 0.5], ["F", "24e", 0.2696, 0, 0]], "relaxed_in": "r²SCAN+U (U = 1.7 eV on Mn)", "starting_structure": "a calculated one, made by putting other elements into a structure from the Materials Project or the Crystallography Open Database and relaxing it with the learned potential PET-OMat"}, "ground_state": {"method": "r²SCAN+U", "program": "our DFT code", "energy_above_hull_meV_per_atom": 17, "magnetic_order": "antiferromagnetic"}, "notes_on_the_results": {"notes": ["The rest of the states lies in shells that aren't named, such as most elements' outer s, or in no orbital, as between the atoms. At the conduction-band bottom it is so large that the named shells are a poor description. Most metals' empty p shells aren't projected on, so their neighbours' counts and shares take in part of that weight.", "The remaining notes are on the crystal's structure and ground state.", "The crystal lies 17 meV per atom above another structure of this formula, one built by analogy with a form of MnSnF₆, in space group R-3."]}, "run_times": {"this_property": ["Our DFT code, r²SCAN+U single point with density of states (16 atoms, 100 k-points, 700-point k-mesh for the density of states, spin-polarised): 33 s on 16 vCPUs (AMD EPYC)."]}}